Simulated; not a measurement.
{"formula": "Ca2Ni17", "space_group": "R-3m", "property": "electric field gradients and quadrupole couplings", "method": {"name": "r²SCAN", "program": "our DFT code", "known_error": "In our tests on 74 crystals, none a known magnet or with a U, 83 quadrupole couplings lay typically 10% from the measured ones, but small ones can be far off, and in four salts with nearly degenerate d orbitals Fe's Mössbauer splittings were mostly 1.6 to 3 times too large."}, "notes": ["The gradients are for atoms at rest. Vzz is the tensor's principal value of largest size. A coupling is the size of eQVzz/h, for the isotope's tabulated quadrupole moment Q (Stone, IAEA, INDC(NDS)-0833, 2021). A site's number counts its element's sites in the structure's order.", "The gradient at Ni1, Ni2, Ni3 and Ni4 is less sure than the known error says. In our repeats of gradients over 0.3 × 10²¹ V/m² that passed our other checks, our DFT code's and VASP's sizes differed by over a quarter at 17 of 48 sites of Ni and 12 of 44 of Ir, against 4% of all others.", "The gradients are those of the magnetic state, whose order, uneven filling of the orbitals or slight distortion can give a site a gradient or an asymmetry that the structure's symmetry forbids. Where it makes a site's atoms differ, the largest is given. An NQR line leaves out the hyperfine field of that order, which would split it.", "The remaining notes are on the crystal's structure and ground state.", "r²SCAN can give a metal moments that are too large, or that the real one lacks, and can choose the wrong order."], "caution": "Some of these results are doubtful; see the notes after them.", "values": {"sites": {"Ca": {"Vzz_1e21_V_per_m2": 1.11, "asymmetry": 0.0, "Vzz_axis": "along c (towards a neighbouring Ni)", "isotope": "43Ca", "quadrupole_coupling_size_MHz": 1.1, "highest_NQR_line_MHz": 0.235}, "Ni1": {"Vzz_1e21_V_per_m2": 1.34, "asymmetry": 0.0, "isotope": "61Ni", "quadrupole_coupling_size_MHz": 5.25, "highest_NQR_line_MHz": 2.63}, "Ni2": {"Vzz_1e21_V_per_m2": -0.24, "asymmetry": 0.53, "isotope": "61Ni", "quadrupole_coupling_size_MHz": 0.959, "highest_NQR_line_MHz": 0.501}, "Ni3": {"Vzz_1e21_V_per_m2": -2.89, "asymmetry": 0.14, "isotope": "61Ni", "quadrupole_coupling_size_MHz": 11.3, "highest_NQR_line_MHz": 5.69}, "Ni4": {"Vzz_1e21_V_per_m2": 1.69, "asymmetry": 0.57, "isotope": "61Ni", "quadrupole_coupling_size_MHz": 6.62, "highest_NQR_line_MHz": 3.49}}}, "structure": {"cell": {"a": 8.25, "c": 11.95}, "sites": [["Ca", "6c", 0, 0, 0.3425], ["Ni", "6c", 0, 0, 0.0976], ["Ni", "9d", 0.5, 0, 0.5], ["Ni", "18f", 0.2897, 0, 0], ["Ni", "18h", 0.165, 0.835, 0.1786]], "relaxed_in": "r²SCAN", "starting_structure": "a calculated one from the Alexandria database"}, "ground_state": {"method": "r²SCAN", "program": "our DFT code", "energy_above_hull_meV_per_atom": 14, "magnetic_order": "ferromagnetic"}, "notes_on_the_results": {"notes": ["At Ni1, Ni2, Ni3 and Ni4, a coarser mesh of k-points may change the gradient by up to a quarter, or by 0.04 × 10²¹ V/m² where it is small."]}, "run_times": {"this_property": ["Our DFT code, r²SCAN single point with electric field gradients, 2 runs (19 atoms, spin-polarised): 2.0 min (500 k-points) and 2.5 min (832 k-points) on 16 vCPUs (Intel Xeon)."]}}